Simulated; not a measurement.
{"formula": "GeAsSe", "space_group": "C2/m", "property": "self-trapping of a carrier as a small polaron", "of": {"carrier": "hole"}, "method": {"name": "r²SCAN+rVV10 supercell at one k-point, searched from several distortions in PBEsol, with the carrier's self-interaction avoided by taking its energy from an orbital of the distorted, neutral cell and its forces from a run with a twentieth of it", "program": "VASP 6.6.1, with our DFT code for the permittivities", "known_error": "In 34 cases in oxides and halides, of which only three were free holes, it agreed with measurement on whether a carrier traps itself."}, "notes": ["A starting distortion around a single atom was calculated for Se and As, and for no other element."], "caution": "The crystal's structure or ground state is in some doubt; see the notes after the results.", "structure": {"cell": {"a": 11.511, "b": 3.84, "c": 6.773, "beta": 93.78}, "sites": [["Ge", "4i", 0.0514, 0, 0.2916], ["As", "4i", 0.4003, 0, 0.9192], ["Se", "4i", 0.1454, 0, 0.6151]], "relaxed_in": "r²SCAN+rVV10", "starting_structure": "a calculated one from the Alexandria database"}, "values": {"trapping_energy_eV": 0.0}, "ground_state": {"method": "r²SCAN+rVV10", "program": "our DFT code", "energy_above_hull_meV_per_atom": 59, "magnetic_order": "none"}, "notes_on_the_results": {"notes": ["The supercell has 48 atoms, and its images lie 10.2 Å apart. In that cell, at one mean-value k-point, away from Γ, VASP relaxed five starting distortions with PBEsol, in which none bound the hole, and then the likeliest of them with r²SCAN+rVV10. In r²SCAN+rVV10, at that k-point, the undistorted cell's highest filled orbital is 85% on Se and 10% on As, counting only what lies within spheres about the atoms.", "No self-trapped hole was found. From the likeliest starting structure it spread too far to count as localised in both functionals, even when the forces that it exerts on the atoms were artificially increased. So the trapping energy is given as 0. A large polaron, wider than the cell, isn't ruled out.", "The remaining notes are on the crystal's structure and ground state.", "The crystal lies 59 meV per atom above another structure of this formula, a measured one (COD 1524563) in space group Pnna.", "At its size, the gap in r²SCAN+rVV10 is typically 20 to 40% too narrow, by our tests, and can be under half the real one."]}, "run_times": {"this_property": ["Our DFT code, r²SCAN single point, 2 runs (6 atoms): 5 s (60 k-points) and 12 s (288 k-points) on 4 vCPUs (AMD EPYC).", "Our DFT code, r²SCAN single point with band energies (6 atoms, 162 k-points, bands at 235 k-points): 8 s on 16 vCPUs (AMD EPYC).", "Our DFT code, r²SCAN single point with band energies, 2 runs (6 atoms, 162 k-points): 8 s (bands at 15 k-points) and 12 s (bands at 50 k-points) on 4 vCPUs (AMD EPYC).", "Our DFT code, r²SCAN DFPT Γ-point phonons, permittivity and Born charges with their ground state (6 atoms, 288 k-points, further k-points of its own for the field's response): 87 s on 16 vCPUs (AMD EPYC)."]}}